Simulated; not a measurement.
{"formula": "Y2Ni3", "space_group": "Immm", "property": "optical response and colour of a metal", "method": {"name": "r²SCAN", "program": "dft", "known_error": "In our tests on 21 metals, its reflectance near 633 nm missed the measured one by 4 percentage points in the median, but by 19 to 28 in copper, TiN and AuAl₂, and in an earlier test by 38 in VN."}, "notes": ["The spectrum is that of independent particles, without local fields or spin–orbit coupling. The free electrons' damping isn't calculated, but taken as 0.1 eV. The transitions between bands are smeared by 0.1 eV, and their lifetimes, which would smooth peaks and dips, are left out.", "A reflectance is a flat surface's at normal incidence, and the colour is that of its mirror reflection in daylight. They and ε are means over polarisations. The film is free-standing and has that mean ε, and the sunlight is AM1.5G. The sphere is far smaller than the wavelength, and a value for a range is a mean over photon energy.", "These are the figures of the magnetic order that is given, and can change much with that order. The plasma energy and colour can be far off if the moments are false.", "The lowest plasmon is taken as the first energy at which ε₁ rises through zero with an ε₂ under 2, or under 5 if that zero is sharp. The strongest peak of energy loss can lie far higher. Over 8 eV ε₁ often grazes zero, so the plasmon can be many eV wide, and another zero could have counted. Its energy hasn't been tested against measurement."], "caution": "The crystal's structure or ground state is in some doubt; see the notes after the results.", "structure": {"cell": {"a": 4.172, "b": 5.042, "c": 8.238}, "sites": [["Y", "4i", 0, 0, 0.3039], ["Ni", "2b", 0, 0.5, 0.5], ["Ni", "4g", 0, 0.2507, 0]], "relaxed_in": "r²SCAN", "starting_structure": "a calculated one from the Alexandria database"}, "values": {"unscreened_plasma_energy_of_free_electrons_eV": 3.27, "least_unscreened_plasma_energy_over_polarisations_eV": 2.93, "polarisation_of_plasmon_and_onset": "along a", "lowest_plasmon_eV": 12.93, "interband_onset_eV": null, "reflectance_percent": {"450 nm": 55, "550 nm": 58, "633 nm": 59, "650 nm": 59}, "permittivity_at_633_nm": {"ε1": -3.3, "ε2": 23}, "interband_ε2": {"0.5 eV": 60, "0.75 eV": 43, "1 eV": 32, "1.25 eV": 28, "1.5 eV": 27, "2 eV": 22, "3 eV": 13, "5 eV": 5.9}, "plasmonic_quality_−ε1/ε2_at_633_nm": 0.15, "colour_CIELAB": {"L*": 81, "a*": 1, "b*": 2, "C*": 2}, "sunlight_absorbed_by_an_opaque_piece_percent": 41, "daylight_through_a_10_nm_film_percent": 22, "width_of_hyperbolic_range_eV": 0.0, "absorption_of_a_small_sphere_in_water_um2_per_um3": {"400 to 700 nm": 15, "700 to 1350 nm": 5.0}, "mean_interband_ε2_from_800_to_2500_nm": 36}, "ground_state": {"method": "r²SCAN", "program": "dft", "energy_above_hull_meV_per_atom": 31, "magnetic_order": "ferromagnetic", "kind_of_order_is_decided_in_this_method": false}, "notes_on_the_results": {"notes": ["The free electrons' plasma energy is 3.27 eV (3.8 along a, 2.9 along b and 3.1 along c). The plasmon is given for light polarised along a, where the crystal conducts best. That polarisation's ε₁ first rises through zero at 6.08 eV, but with an ε₂ of 3.6 that is too damped to count as a plasmon. With such a loss a zero counts only if its width is under a fifth of its energy, and this one's width is 1.75 eV. The lowest zero that is sharp, or has little loss, is the plasmon at 12.93 eV.", "For light polarised along a, the ε₂ of the transitions between bands is already over 1 at 0.3 eV, the lowest energy that is looked at, so no onset is given. A clear window, in which it stays under 1 just above the plasmon, is looked for only where the plasmon lies under 5 eV.", "At 633 nm, by axis, ε is −11 + 20i along a, −3.3 + 28i along b and 4.7 + 19i along c. Depending on the polarisation, it reflects 66% along a, 61% along b and 50% along c, a contrast of 17 points by the unrounded values.", "The absorption of a small sphere of it in water has no strong, clear peak between 0.5 and 5 eV, but rises to 93 μm² per μm³ by 5 eV. The sphere's plasmon needs ε₁ near −3.5 and a small ε₂.", "From 0.54 eV to 2.75 eV, ε₁ is negative for one polarisation and positive for another, and that is the widest of several such stretches. But to count as hyperbolic it has to be larger in size than ε₂ in both, and no such range is 0.05 eV wide. Within that stretch it comes nearest at 1.75 eV, where ε is −8.7 + 27i along a, 1.1 + 32i along b and 6.1 + 19i along c.", "The remaining notes are on the crystal's structure and ground state.", "Another structure of this formula, one built by analogy with a form of La₂Ni₃, in space group Cmce, lies 18 meV per atom below the crystal.", "The magnetic order is undecided, since the lowest states are too close to rank with confidence. DFT often gives a metal weak moments that the real one lacks, so this one's may not be real."]}, "run_times": {"this_property": ["r²SCAN single point with independent-particle optics (5 atoms, 960 k-points, 240-point k-mesh for the optics, 91 bands, k·p interpolation between the k-points, spin-polarised): 2.1 min on 4 vCPUs (AMD EPYC)."]}}